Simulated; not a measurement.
{"formula": "Sr2ScAlS5", "space_group": "Cmc2_1", "property": "Seebeck coefficient against doping and temperature", "of": {"carriers": "holes"}, "method": {"name": "Boltzmann equation at a constant relaxation time, on r²SCAN's bands with spin–orbit coupling", "program": "The DFT code and BoltzTraP2 26.3.1", "known_error": "In our only tests with gaps over 1 eV in r²SCAN, on three oxides and TiCoSb, whose gaps reach 2.2 eV, it fell short of all 14 measured coefficients, typically by a third. Our checks add no k-points between the lines that a note describes, so a value can occasionally be off by several times what they show, above all where many bands cross near an edge, as in a supercell."}, "notes": ["Each mass is that of one parabolic band with as many holes and the same conductivity or Seebeck coefficient.", "The values without an axis are for grains of all orientations side by side.", "While one sign of carrier conducts, the coefficient depends on how the relaxation time changes with energy, and not on its length. The second set of values has scattering in proportion to the density of states, which in doped crystals missed measurements by more, nearly always falling short, and sometimes had the wrong sign.", "Doping only moves the Fermi level in the static crystal's bands, which is crude at 10²¹ per cm³. Phonon drag and polarons are left out, and whether the crystal can be so doped or so heated isn't calculated.", "The remaining notes are on the crystal's structure and ground state.", "The gap in r²SCAN is typically 20 to 30% too narrow, by our tests."], "caution": "Some of these results are doubtful; see the notes after them.", "structure": {"cell": {"a": 3.864, "b": 17.317, "c": 12.316}, "sites": [["Sr", "4a", 0, 0.1164, 0], ["Sr", "4a", 0, 0.1298, 0.3616], ["Sc", "4a", 0, 0.2101, 0.6544], ["Al", "4a", 0, 0.4393, 0.2479], ["S", "4a", 0, 0.0495, 0.647], ["S", "4a", 0, 0.2919, 0.0176], ["S", "4a", 0, 0.3132, 0.3019], ["S", "4a", 0, 0.3516, 0.6769], ["S", "4a", 0, 0.5007, 0.4039]], "relaxed_in": "r²SCAN", "starting_structure": "a calculated one from the Alexandria database"}, "values": {"net_doping_per_cm3": [1e+18, 1e+19, 1e+20, 1e+21], "seebeck_coefficient_microvolt_per_K": {"300 K": [556, 360, 186, 78], "600 K": [689, 491, 300, 139], "900 K": [761, 563, 367, 188]}, "seebeck_coefficient_with_scattering_by_density_of_states_microvolt_per_K": {"300 K": [471, 275, 97, 14], "600 K": [589, 392, 200, 59], "900 K": [666, 468, 273, 109]}, "seebeck_coefficient_by_axis_microvolt_per_K": {"a": {"300 K": [607, 412, 237, 119], "600 K": [757, 559, 365, 190], "900 K": [819, 621, 424, 234]}, "b": {"300 K": [534, 339, 163, 51], "600 K": [647, 449, 256, 83], "900 K": [699, 501, 304, 115]}, "c": {"300 K": [572, 376, 193, null], "600 K": [678, 480, 286, null], "900 K": [null, null, null, null]}}, "conductivity_over_relaxation_time_1e18_per_ohm_m_s": {"300 K": [0.018, 0.17, 1.5, 9.4], "600 K": [0.011, 0.11, 1.0, 8.0], "900 K": [0.0083, 0.083, 0.81, 7.0]}, "conductivity_over_relaxation_time_by_axis_1e18_per_ohm_m_s": {"a": {"300 K": [0.011, 0.11, 1.0, 11], "600 K": [0.011, 0.11, 1.1, 11], "900 K": [0.011, 0.11, 1.1, 11]}, "b": {"300 K": [0.033, 0.32, 2.6, 12], "600 K": [0.016, 0.16, 1.5, 8.9], "900 K": [0.0096, 0.096, 0.92, 6.4]}, "c": {"300 K": [0.0094, 0.093, 0.87, null], "600 K": [0.0059, 0.059, 0.56, null], "900 K": [null, null, null, null]}}, "fermi_level_below_the_valence_band_top_eV": {"300 K": [-0.1, -0.04, 0.03, 0.14], "600 K": [-0.28, -0.16, -0.04, 0.11], "900 K": [-0.49, -0.32, -0.13, 0.07]}, "conductivity_mass_in_electron_masses": {"300 K": [1.6, 1.6, 1.9, 3.0], "600 K": [2.6, 2.6, 2.7, 3.5], "900 K": [3.4, 3.4, 3.5, 4.0]}, "seebeck_mass_in_electron_masses": {"300 K": [1.6, 1.6, 1.8, 2.7], "600 K": [2.3, 2.3, 2.4, 2.7], "900 K": [2.6, 2.6, 2.7, 2.9]}, "highest_power_factor_over_relaxation_time_1e10_W_per_m_K2_s": {"300 K": 6.2, "600 K": 16, "900 K": 25}, "doping_at_that_power_factor_per_cm3": {"300 K": 5e+20, "600 K": 9e+20, "900 K": 1e+21}, "seebeck_coefficient_at_that_power_factor_microvolt_per_K": {"300 K": 105, "600 K": 148, "900 K": 188}, "gap_of_these_bands_eV": 2.31}, "ground_state": {"method": "r²SCAN", "program": "dft", "energy_above_hull_meV_per_atom": 12, "magnetic_order": "none"}, "notes_on_the_results": {"notes": ["The bands have a gap of 2.31 eV, against a gap of 2.32 eV without spin–orbit coupling.", "The sums count the calculated bands' states within 1.2 eV of the band edges, with BoltzTraP2's limit on the Fermi function's argument (fd._FD_XMAX) set to 60. For the second set, our script finds the mean squared velocity at each energy in bins of 0.005 meV, on up to eight randomly shifted k-meshes.", "BoltzTraP2 interpolated the bands from 189 k-points that symmetry leaves distinct, and misses further points near the edges by about 2 meV. The crystal's lattice planes lie up to 12.3 Å apart, so each k-point near a band edge was put on a line of 12 across the zone, at right angles to those planes. As a check, the sums were repeated with lines of half as many, and with a Fourier series that is smoother from one line to the next, each time with other random shifts. That changes the given tables of Seebeck coefficients and conductivities by 4% or less, with a coefficient's size taken as at least 86 μV/K and at most 500. Any that it changes by over 5%, or doesn't give, is null, as is an axis's coefficient wherever its conductivity is. So is any mass or power factor that rests on one, or itself changes by over 10%, or whose best doping isn't settled.", "The highest power factor is sought among the dopings of 10¹⁷ to 10²¹ per cm³ that give the coefficient the carriers' own sign, and leave the Fermi level within 0.5 eV of the gap. At 900 K it is still rising at one of those limits."]}, "run_times": {"this_property": ["r²SCAN+SOC single point with band energies, 3 runs (18 atoms, 24 k-points): from 20 s (bands at 28 k-points) to 68 s (bands at 62 k-points) on 16 vCPUs, summing to 1.9 min.", "r²SCAN+SOC single point with band energies (18 atoms, 24 k-points, bands at 115 k-points): 4.2 min on 16 vCPUs (Intel Xeon).", "BoltzTraP2, band interpolation and Boltzmann transport, 3 runs (18 atoms, 36 bands): from 20 s to 25 s (both of those: 189 irreducible k-points) on 4 vCPUs (AMD EPYC), summing to 65 s.", "Together these used 1.7 vCPU-hours."]}}